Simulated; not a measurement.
{"formula": "Na4Y3PuSe8", "space_group": "R-3m", "property": "electric field gradients and quadrupole couplings", "method": {"name": "r²SCAN+rVV10", "program": "dft", "known_error": "In our tests on 74 crystals, none a known magnet or with a U, 83 quadrupole couplings lay typically 10% from the measured ones, but small ones can be far off, and in four salts with nearly degenerate d orbitals Fe's Mössbauer splittings were mostly 1.6 to 3 times too large."}, "notes": ["The gradients are for atoms at rest. Vzz is the tensor's principal value of largest size. A coupling is the size of eQVzz/h, for the isotope's tabulated quadrupole moment Q (Stone, IAEA, INDC(NDS)-0833, 2021). A site's number counts its element's sites in the structure's order.", "Spin–orbit coupling is left out, which can move the gradients at and beside Pu. In our tests it moved some heavy elements' by next to nothing, and Bi's in Bi₂Se₃ by over half.", "The remaining notes are on the crystal's structure and ground state.", "A partly filled 5f shell has several states in r²SCAN, and a calculation can end in one that is up to 0.1 eV per atom above the lowest, with another gap and another ranking of the magnetic orders.", "r²SCAN puts the filled 5f levels of plutonium too high and the empty ones too low, so the real gap may be much wider than r²SCAN's.", "With spin–orbit coupling a gap in r²SCAN+rVV10 is usually too narrow, so it needn't be nearer the real one than the gap without.", "r²SCAN+rVV10 can choose the wrong magnetic order, or give one to a crystal that really has none."], "caution": "The crystal's structure or ground state is in some doubt; see the notes after the results.", "structure": {"cell": {"a": 8.285, "c": 20.56}, "sites": [["Na", "3a", 0, 0, 0], ["Na", "9e", 0.5, 0, 0], ["Y", "9d", 0.5, 0, 0.5], ["Pu", "3b", 0, 0, 0.5], ["Se", "6c", 0, 0, 0.2444], ["Se", "18h", 0.1642, 0.8358, 0.0885]], "relaxed_in": "r²SCAN+rVV10", "starting_structure": "a calculated one from the Alexandria database"}, "values": {"sites": {"Na1": {"Vzz_1e21_V_per_m2": -0.119, "asymmetry": 0.24, "Vzz_axis": "at 40° to its shortest bond (to Se)", "isotope": "23Na", "quadrupole_coupling_size_MHz": 0.3, "highest_NQR_line_MHz": 0.152}, "Na2": {"Vzz_1e21_V_per_m2": -0.076, "asymmetry": 0.11, "isotope": "23Na", "quadrupole_coupling_size_MHz": 0.191, "highest_NQR_line_MHz": 0.096}, "Y": {"Vzz_1e21_V_per_m2": 0.93, "asymmetry": 0.17}, "Pu": {"Vzz_1e21_V_per_m2": null}, "Se1": {"Vzz_1e21_V_per_m2": -0.55, "asymmetry": 0.23}, "Se2": {"Vzz_1e21_V_per_m2": -2.65, "asymmetry": 0.19}}}, "ground_state": {"method": "r²SCAN+rVV10", "program": "dft", "energy_above_hull_meV_per_atom": 1, "magnetic_order": "antiferromagnetic"}, "notes_on_the_results": {"notes": ["In 10²¹ V/m², Vzz comes out as +9.09 (asymmetry 0.55) at Pu. That isn't given as a value, since the f shell may be partly filled, and this calculation can't be relied on for which of its orbitals are filled.", "The gradients are those of the magnetic state, whose order, uneven filling of the orbitals or slight distortion can give a site a gradient or an asymmetry that the structure's symmetry forbids. Where it makes a site's atoms differ, the largest is given. Vzz runs from −0.076 to −0.068 at Na2, from +0.90 to +0.93 at Y and from −2.65 to −1.36 at Se2. An NQR line leaves out the hyperfine field of that order, which would split it.", "The remaining notes are on the crystal's structure and ground state.", "The ground state's moments on plutonium are the spins alone, without the orbital moments that spin–orbit coupling brings. The real moments on plutonium, and their order, may be quite different, or they may vanish.", "The ground state's band edges weren't searched for again with spin–orbit coupling, so its gap with that may be too wide."]}, "run_times": {"this_property": ["r²SCAN+rVV10 single point with electric field gradients (32 atoms, 64 k-points, spin-polarised): 8.5 min on 16 vCPUs (Intel Xeon)."]}}